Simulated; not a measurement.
{"formula": "V6CoAu", "space_group": "Pm-3", "property": "magnetic ground state among collinear orders", "method": {"name": "r²SCAN", "program": "dft", "known_error": "On metals of V to Ni other than oxides and halides in our tests, it told rightly whether a magnet has a net moment or is an antiferromagnet in 82 of 96, made strong magnets' net moments 14% too large on average, and gave moments to 13 of 22 that have no magnetic order. Its competing phases and elements may have used any of our builds. Put on one zero, their energies agreed within 0.13 meV per atom in nine of ten, but about one magnetic run in fifty ended in another state."}, "notes": ["The moments are spins alone, and a site's is that within a sphere whose radius is about 0.4 of its atom's shortest bond.", "The values with spin–orbit coupling rest on a further run, with no atom moved and the spins started along c. All the others leave it out.", "Moments that are too large can reverse the polarisation's sign, as they do in iron.", "r²SCAN puts the magnetic metals Cr, Fe and Co too low in energy beside many of their compounds, so one that has been made can seem unstable, most of all where that element is among its competing phases.", "In our tests r²SCAN made most magnetic metals' net moments too large, a few by over half. A weak moment can be several times too large, and even a large one may not be real."], "caution": "Some of these results are doubtful; see the notes after them.", "values": {"magnetic_order": "ferrimagnetic", "kind_of_order_is_decided_in_this_method": false, "net_moment_μB_per_formula_unit": 0.46, "magnetisation_T": 0.05, "site_moments_μB": {"V": [0.45, -0.56], "Co": 1.01}, "spin_polarisation_at_fermi_level_percent": -2, "with_spin_orbit": {"sizes_of_spin_moments_μB": {"V": {"from": 0.44, "to": 0.54}, "Co": 1.03}, "net_spin_moment_μB_per_formula_unit": 0.55}, "without_it_on_the_same_k_points": {"sizes_of_spin_moments_μB": {"V": {"from": 0.45, "to": 0.55}, "Co": 1.04}, "net_spin_moment_μB_per_formula_unit": 0.5}, "list_of_orders": [{"order": "the ground state's order (spins opposed in all of the V–V pairs at 2.27 Å, all at 2.47 Å, half of the Co–V pairs at 2.63 Å, half of the V–V pairs at 2.90 Å and none of the Co–Co pairs at 4.74 Å)", "energy_meV_per_magnetic_atom": -4.3}, {"order": "spins opposed in all of the V–V pairs at 2.27 Å, all at 2.47 Å, half of the Co–V pairs at 2.63 Å, half of the V–V pairs at 2.90 Å and all of the Co–Co pairs at 4.74 Å", "energy_meV_per_magnetic_atom": -3.3}, {"order": "spins opposed in all of the V–V pairs at 2.27 Å, all at 2.47 Å, half of the Co–V pairs at 2.63 Å and none of the Co–Co pairs at 4.74 Å (0.6 μB on only 1/3 of the V)", "energy_meV_per_magnetic_atom": -2.2}, {"order": "parallel spins (0.1 μB on V)", "energy_meV_per_magnetic_atom": 0}]}, "structure": {"cell": {"a": 4.749}, "sites": [["V", "6f", 0.2406, 0, 0.5], ["Co", "1a", 0, 0, 0], ["Au", "1b", 0.5, 0.5, 0.5]], "relaxed_in": "r²SCAN", "starting_structure": "a calculated one from the Open Quantum Materials Database"}, "ground_state": {"method": "r²SCAN", "program": "dft", "energy_above_hull_meV_per_atom": 50}, "notes_on_the_results": {"notes": ["By their coarse meshes of k-points, the list's energies can be several meV off.", "The polarisation is averaged over about 0.1 eV, and is negative since it favours the minority spin.", "The magnetic order is undecided, since the lowest states are too close to rank with confidence. One of them has opposed spins and no net moment, and the values are for another. Spins are opposed in all of the Co–V pairs at 2.63 Å and in none of the V–V pairs at 2.91 Å.", "This is the lowest state found from 15 collinear starts. The list's distances and energies, per magnetic atom, are from rougher runs with fewer k-points, on the structure relaxed from parallel spins. With the two compared states relaxed and with the full k-points, this state lies 5.7 meV per magnetic atom below parallel spins. The list leaves out further states, from −2.2 up. The atoms that count as magnetic here are half of the V and all of the Co.", "In its magnetic order, a distortion shifts atoms by up to 0.02 Å, which is averaged out in the structure that is given."]}}